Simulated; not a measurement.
{"fragment": "BH2", "formula": "BH2", "face": "Ir(211)", "about": "Part of a network of reactions for the thermal atomic layer deposition of Ir on itself. The slab was cut from the crystal at rev-vdW-DF2's lattice (a = 3.859 Å), and is 8.5 Å thick, with its lowest 50% of atoms held. It has (111) terraces three atoms wide, between (100) steps. In rev-vdW-DF2's tests of this slab with Cl, CO and an adatom, a finer k-mesh than the energies' moved an energy of adsorption by up to 0.008 eV (0.4%), a wider cell (where the site was the same) by 0.009 eV (0.5%), and more held layers by 0.02 eV (1.2%), where the percentages are of those energies' mean size.", "method": "Plane-wave PAW DFT. rev-vdW-DF2 made the structures and vibrations, from starts that learned potentials proposed, and r²SCAN+rVV10, optB88-vdW and RPBE are single points on those structures. optB88-vdW is close kin to rev-vdW-DF2, so their agreement shows little, and RPBE has no dispersion, so it binds large fragments too weakly. A star marks what is adsorbed. Each fragment is alone in its cell on a clean face, where a film that grows is crowded and rough. Energies are electronic, with no zero-point energy unless they say so. The slab is Ir72, with its lowest 36 atoms held, in a cell of 1.09 nm² by 25 Å, with a dipole correction. Its k-mesh is 2×2 shifted for structures and 3×3 shifted for energies, which are extrapolated from a Gaussian smearing of 0.2 eV. Each energy had a search for lower electronic states. rev-vdW-DF2's also tested for a magnet, and the other methods have spin only where it found one. Free molecules and solids were relaxed in rev-vdW-DF2 too, in cells and meshes of their own, and each method has one cutoff for them and the slab. Atoms count as bonded within 1.22 times the sum of their covalent radii plus 0.1 Å, and hollows of different stacking aren't told apart. Wavenumbers are with the slab held still, so by the reduced mass the stretch of a bond to one of its atoms is too low, by up to about half where that atom is much the lighter.", "search": "The learned potential PET-MAD relaxed 32 starts, which were made by docking it at random sites. It then tried 16 changes to the lowest. Another learned potential relaxed 96 more starts. DFT relaxed 3 of the proposed structures.", "known_errors": ["Against 9 binding energies of H, O and small molecules on Ru, Rh and Ir, derived from measurements, the mean absolute error was 0.33 eV (29% of the mean size) in rev-vdW-DF2, 0.49 (43%) in r²SCAN+rVV10, 0.33 (29%) in optB88-vdW and 0.29 (25%) in RPBE. In rev-vdW-DF2, all of them were too strong. RPBE's error is mostly that of NH₃ and two alkanes, which it binds too weakly or not at all. In rev-vdW-DF2, 7 differences between them of over 0.2 eV (0.61 on average) were 25% off, and 100% had the right sign. So rev-vdW-DF2 missed our pass mark (0.2 eV and 25%, with differences under 50% off and 85% right in sign). Trends between faces are barely tested. No measured case had a halogen, a precursor or a large ligand, or was on Mo or a compound.", "A random 75 early fragments were searched again, about three times as hard and from another seed. In rev-vdW-DF2 that found a state over 0.1 eV lower (3% of a mean formation energy) in 6 of them, by at most 0.8 eV. The larger ones among them had had about 50 to 65 starts on PET-MAD, where later ones have 112."], "first_starts_that_became_something_else_on_PET-MAD": {"BH* + H*": 28}, "formation_energy_eV": {"reaction": "BH3(g) → BH2* + 0.5 H2(g)", "rev-vdW-DF2": -2.45, "r²SCAN+rVV10": -2.79, "optB88-vdW": -2.23, "RPBE": -2.01, "range": "0.78 eV, 33% of their mean size (0.56 eV without RPBE)", "signs": "agree"}, "in_rev-vdW-DF2": {"bonded": "B to 3 Ir; H to 1 Ir (×2)", "bonds_to_the_slab_Å": {"B1–Ir(s)": [2.05, 2.05, 2.1], "H2–Ir(s)": [1.79], "H3–Ir(s)": [1.79]}, "own_bonds_Å": {"B1–H2": 1.37, "B1–H3": 1.37}, "bader_charge_e": 0.12, "bader_charges_e": {"B1": 0.69, "H2": -0.28, "H3": -0.28}, "work_function_eV": {"clean": 5.53, "with_it": 5.39}, "d_band_centre_of_the_bonded_atoms_when_clean_eV": -2.03, "largest_move_of_a_slab_atom_Å": 0.15, "wavenumbers_cm-1": "370 443 511 523 627 687 1062 1708 1727", "poses_and_their_eV_above_it_on_the_structures_mesh": [["B to 3 Ir; H to 1 Ir (×2)", 0.0], ["B to 3 Ir; H to 1 Ir (×2)", 0.16]], "structure_Å": "B1 0.00 0.00 1.05; H2 1.14 -0.35 1.72; H3 -0.57 1.05 1.72; Ir(s) -0.79 -0.97 -0.64; Ir(s) 1.80 -0.13 0.07; Ir(s) -0.48 1.74 0.07"}, "doubts": ["Some of these results are doubtful; see the notes after them."], "notes_on_the_results": {"doubts": ["In DFT 1 of its 3 starts didn't stay whole, and the lowest of those became BH* + H*, so this minimum may be a high and short-lived one, whose energy is no guide to how strongly the face binds it."]}, "run_times": ["a search for a fragment's poses with the learned potential PET-MAD (75 atoms): 208 s on 16 vCPUs (AMD EPYC).", "relaxations with a learned potential, and not DFT (75 atoms): 12 s on one shared H100.", "rev-vdW-DF2 relaxation of a slab, 4 runs (72 to 75 atoms): 37 to 556 s each on 16 vCPUs (AMD EPYC, Intel Xeon).", "rev-vdW-DF2 single point on a slab, with a search for lower electronic states, 3 runs (72 to 75 atoms): 23 to 314 s each on 16 vCPUs (AMD EPYC).", "r²SCAN+rVV10 single point on a slab, with a search for lower electronic states, 2 runs (72 to 75 atoms): 120 to 150 s each on 16 vCPUs (AMD EPYC).", "optB88-vdW single point on a slab, with a search for lower electronic states, 2 runs (72 to 75 atoms): 48 to 55 s each on 16 vCPUs (AMD EPYC).", "RPBE single point on a slab, with a search for lower electronic states, 2 runs (72 to 75 atoms): 37 to 164 s each on 16 vCPUs (AMD EPYC, Intel Xeon).", "rev-vdW-DF2 force constants of an adsorbate by finite differences in the DFT code (75 atoms): 732 s on 16 vCPUs (Intel Xeon)."]}